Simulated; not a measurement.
{"film": "amorphous In–Ga oxide (In:Ga = 1:2)", "defect": "one added H", "series": "Added H atoms in amorphous In–Ga oxide (In:Ga = 1:2), from site to site", "method": "Plane-wave PAW DFT in our DFT code, at the one k-point (¼, ¼, ¼) and at the film's own fixed lattice. r²SCAN found the structures, with the middle of a smooth cutoff at 330 eV in the searches and then at 540 eV. HSE06, DD-PBE0 and HISS are single points at those structures, at 510 eV. DD-PBE0 has 1/ε∞ = 0.284 of exact exchange, by the film's calculated ε∞, and HISS is a double range-separated hybrid. An even number of electrons was relaxed without spin, and then tested for a lower magnetic state in r²SCAN, but in the hybrids only at saddles with a narrow gap. \"HSE06, relaxed\" is no single point, but has each structure converged again in HSE06. At each charge DFT relaxed starting structures about the site, and for a full shell that stayed there a learned potential proposed more. The lowest form at the site was taken, which needn't be the lowest in the cell. Where hops were searched, it then settled, step by step, into any lower minimum that it reaches with its electrons kept, either over less than 0.2 eV or, if that minimum is no hop away, by a way no higher than its lowest hop. Values are for the settled form unless they say otherwise. H was searched throughout one sphere, of radius 3.5 Å about an O, so its forms lie at different places. At +1 it's a hydroxyl. At −1 it was searched as H⁻ on metal, and separately as a hydroxyl beside two electrons that metals trap within 4.2 Å of the H, and a level takes the lower of those in each method unless it says otherwise. That second search mostly began by drawing two metals together as the O between them made way. It had no learned potential, hops or settling, so how fast its form arises is unknown, and charge 0 wasn't started from it. A hop moves an O or H by over 1.5 Å to another site, or changes what an H is bonded to. It keeps any trapped electrons at every minimum and saddle on its way, and in r²SCAN has a barrier back of at least 0.15 eV. Its barrier is r²SCAN's highest saddle over the start, with no zero-point energy or correction for images. Where it has several, those within 0.1 eV of that one were tested too, and some lower ones, as where its prefactor is large. Its rate adds the waiting time over any of them that lengthens the wait by a quarter or more in some method. An untested one may still be the slowest. A rate is along that one way, and counts no time in any minimum but the start. A hop's end may fall further. A single hop may be undone, so these aren't the activation energies of diffusion. Climbing-image nudged elastic bands (NEBs) ran towards the likeliest neighbouring minima. A saddle was sought at each hump, and any that converged was relaxed down both sides, until saddles, or NEBs with no hump, joined the two ends, or a few rounds had run. The lowest hops found are given, with each sort of end in turn. Rates are from harmonic transition-state theory with quantum modes and no thermal expansion, times Skodje and Truhlar's tunnelling factor for a parabolic barrier. A prefactor is one saddle's rate divided by exp(−barrier/kT), so it includes the zero-point energy, which the barrier leaves out. Every method's rate has r²SCAN's prefactor, in which any other mode within 15 cm⁻¹ of zero counts as 15. The modes are the whole cell's, at the lower cutoff. Structures and charges are r²SCAN's. In, Ga and Zn count as bonded to O within 2.65, 2.35 and 2.5 Å, and to H within 2.45, 2.2 and 2.25. A bond to O is broken or made if it passes that by 0.15 Å on both sides. Coordinates are in Å from the O, the vacant site, the H or the middle of two H.", "film's_making": "The film is modelled by 8 cubic, periodic and stoichiometric cells of 180 atoms, with no surface and no hydrogen of their own. A learned potential cooled each from a melt, at 10 K/ps from 1,900 to 700 K, at no pressure. r²SCAN relaxed the cells to zero pressure, though a cube keeps a shear stress of about 1 GPa, and aged them: it put a vacancy (neutral, and +2) or a proton at each O, or a hydride beside each metal atom, relaxed, undid that and relaxed again, and kept any form that was over 0.04 eV lower with no O–O or metal–metal bond. A wider search can still find lower ones. A sputtered or ALD film isn't made so, and its structure may differ.", "known_errors": "At 34 sites r²SCAN's search was repeated with twice the effort and another seed. Of their 50 lowest barriers, 37 stayed within 0.05 eV. The rest moved by a median of 24%, and three several-fold, mostly as the defect began in another form. At the full cutoff and with opposite finite differences, 12 hops' r²SCAN prefactors moved by 0.08 of a decade (root mean square; 20%), but the harmonic approximation itself wasn't tested. Converged again in cells eight times as large, in r²SCAN at the lower cutoff, 61 barriers moved by 0.10 eV (root mean square; 12% of their mean), and most where the defect rearranges the film widely. Nine more had saddles whose filled level lay over r²SCAN's conduction edge or within 0.3 eV of it, and at least four of those ionised. Even with their electrons kept at the defect, the nine fell by 25% on average (17% in HSE06 at those structures), and two by over 75%. At the same structures, 31 r²SCAN barriers differed in VASP by 0.05 eV (root mean square; 6%). Against the RPA at the same structures, 36 barriers of defects with H were on average 12% lower in r²SCAN, and 7 to 8% in HSE06 and DD-PBE0, while HISS's scattered by 12%. For 24 of bare vacancies, the root mean square difference was 5% in HSE06 and DD-PBE0, 10% in r²SCAN and 14% in HISS. ", "lab_check": "We found no measurement of single hops in a film, or of H⁻'s, so only H⁺'s long-range diffusion was tested. For H⁺ in crystalline In₂O₃, HSE06's diffusivity at 450 °C was 6 times the measured one, within our bar of 30 times, but its activation energy was 44% (0.21 eV) too high, which misses our bar of 25%. In amorphous InGaZnO₄, HSE06's diffusivity (a geometric mean of eight cells) was off from four measured ones by a factor of 12 (from the logarithms' root mean square), within the bar of 30, being about 12 times too low at 100 °C and 19 times too high at 400. Its activation energy was 54% (0.44 eV) over the slope through those four, which misses the bar of 25%, and the other methods' were 46 to 68% over. The search was widened after the first comparison, in which HSE06 had a factor of 14 and 61%. The four are from one study, by way of a later paper's figure, of films rich in H whose ratio we took to be 1:1:1, and don't lie on one line: deuterium's slope up to 200 °C is 0.89 eV, and H's from 300 °C is 1.29. In crystalline ZnO, where we set no bar as measured slopes disagree, HSE06's diffusivity at 300 °C was about 85 times two measured ones, which traps may lower. Models of films' anneals and transistors' drift that were built on like calculations have missed their tests against measurements.", "cell": {"atoms": "In24 Ga48 O108", "side_Å": 13.04, "film's_density_g/cm³": 5.82}, "site": "cell 5, site 80, an O that was chosen at random, apart from its cell's others", "charges": [{"charge": "+1", "start": {"hydrogen_is": "a hydroxyl", "hydrogen": [{"nearest_O_Å": 0.984, "next_O_Å": 1.84, "between_those_O_Å": 2.8, "nearest_O's_metals": "In at 2.22 Å (6 O), In at 2.24 Å (7 O), In at 2.35 Å (6 O)", "Bader_charge_e": 0.6}]}, "search": "14 relaxations at neighbouring places, 32 NEBs and 41 saddles", "hops": [{"hop": "the proton moves to another O", "saddles_on_the_way": 3, "at_the_highest": "H turns on its O", "H_moves_Å": [3.02], "film's_change": {"furthest_move": "In by 0.65 Å", "move_over_0.5_Å": "2 In and 2 O", "bonds_broken": "3 In–O", "bonds_made": "1 In–O and 1 Ga–O"}, "saddle": {"its_unstable_mode_moves_most": "H", "hydrogen": [{"nearest_O_Å": 0.972, "next_O_Å": 2.05, "between_those_O_Å": 2.81, "nearest_O's_metals": "In at 2.05 Å (5 O), In at 2.09 Å (5 O)", "Bader_charge_e": 0.6}], "atoms_within_3.5_Å_of_the_moving_H_xyz": "H 0.00 0.00 0.00; O -0.73 0.59 0.25; O 0.07 -1.88 -0.82; Ga 1.23 -0.02 1.89; In -1.84 0.26 -1.43; O 2.29 0.79 0.17; O 0.06 0.61 -2.49; O -0.38 -0.85 2.57; O 1.97 -1.60 1.14; In -1.02 2.22 1.54; O 0.95 1.77 2.31; Ga 0.78 -1.67 -2.53; In 2.19 1.15 -1.98; O -2.92 -1.44 -0.65; O 2.50 -0.98 -2.10; Ga 1.27 -3.18 0.10", "imaginary_wavenumber_cm⁻¹": 473}, "end": {"hydrogen_is": "a hydroxyl", "hydrogen": [{"nearest_O_Å": 0.996, "next_O_Å": 1.64, "between_those_O_Å": 2.48, "nearest_O's_metals": "In at 2.09 Å (5 O), In at 2.12 Å (5 O), Ga at 2.24 Å (6 O)", "Bader_charge_e": 0.62}]}, "end_over_the_start_eV": {"r²SCAN": 0.44, "HSE06": 0.29, "DD-PBE0": 0.27, "HISS": 0.2, "HSE06, relaxed": 0.29}, "barrier_eV": {"r²SCAN": 0.96, "HSE06": 0.78, "DD-PBE0": 0.74, "HISS": 0.63, "HSE06, relaxed": 0.78}, "barrier's_range_across_methods": {"eV": 0.33, "percent_of_their_mean": 43}, "zero-point_change_eV": 0.03, "rates": {"100 °C": {"prefactor_THz": 1.3, "log10_of_the_rate_per_second": {"r²SCAN": -0.9, "HSE06": 1.6, "DD-PBE0": 2.1, "HISS": 3.6, "HSE06, relaxed": 1.5}, "range_in_decades": 4.5, "H's_rate_over_D's": 1.6}, "250 °C": {"prefactor_THz": 1.6, "log10_of_the_rate_per_second": {"r²SCAN": 2.9, "HSE06": 4.7, "DD-PBE0": 5.0, "HISS": 6.1, "HSE06, relaxed": 4.6}, "range_in_decades": 3.2, "H's_rate_over_D's": 1.5}, "400 °C": {"prefactor_THz": 1.7, "log10_of_the_rate_per_second": {"r²SCAN": 5.0, "HSE06": 6.4, "DD-PBE0": 6.7, "HISS": 7.5, "HSE06, relaxed": 6.4}, "range_in_decades": 2.5, "H's_rate_over_D's": 1.4}}}, {"hop": "the proton moves to another O", "saddles_on_the_way": 3, "H_moves_Å": [1.68], "film's_change": {"furthest_move": "In by 0.52 Å", "move_over_0.5_Å": "1 In", "bonds_broken": "1 Ga–O", "bonds_made": "1 In–O"}, "saddle": {"its_unstable_mode_moves_most": "H", "hydrogen": [{"nearest_O_Å": 1.23, "next_O_Å": 1.23, "between_those_O_Å": 2.39, "nearest_O's_metals": "Ga at 2.01 Å (5 O), In at 2.10 Å (5 O), In at 2.12 Å (5 O)", "Bader_charge_e": 0.61}], "atoms_within_3.5_Å_of_the_moving_H_xyz": "H 0.00 0.00 0.00; O -0.46 -0.17 1.13; O 0.01 -0.20 -1.22; In -1.94 -0.90 -0.17; O 2.30 -0.12 1.02; In 2.29 0.20 -1.15; O 1.32 2.08 -1.18; Ga 0.88 -0.93 2.42; Ga -0.04 1.32 -2.41; O -0.10 -2.90 0.18; In -1.08 1.32 2.49; O -2.96 1.00 -0.17; Ga 0.75 -2.74 -1.46; Ga 0.95 3.11 0.21; O 2.43 -1.96 -1.11; O -0.41 3.01 1.46; O 0.97 0.78 3.25", "imaginary_wavenumber_cm⁻¹": 1044}, "end": {"hydrogen_is": "a hydroxyl", "hydrogen": [{"nearest_O_Å": 0.994, "next_O_Å": 1.76, "between_those_O_Å": 2.6, "nearest_O's_metals": "Ga at 1.97 Å (5 O), In at 2.34 Å (5 O), In at 2.43 Å (6 O)", "Bader_charge_e": 0.61}]}, "end_over_the_start_eV": {"r²SCAN": 0.82, "HSE06": 0.75, "DD-PBE0": 0.75, "HISS": 0.73, "HSE06, relaxed": 0.73}, "barrier_eV": {"r²SCAN": 1.03, "HSE06": 0.95, "DD-PBE0": 0.96, "HISS": 0.97, "HSE06, relaxed": 0.93}, "barrier's_range_across_methods": {"eV": 0.09, "percent_of_their_mean": 10}, "zero-point_change_eV": -0.09, "rates": {"100 °C": {"prefactor_THz": 220.0, "log10_of_the_rate_per_second": {"r²SCAN": 0.5, "HSE06": 1.5, "DD-PBE0": 1.4, "HISS": 1.3, "HSE06, relaxed": 1.8}, "range_in_decades": 1.3, "H's_rate_over_D's": 4.8}, "250 °C": {"prefactor_THz": 73.0, "log10_of_the_rate_per_second": {"r²SCAN": 4.0, "HSE06": 4.7, "DD-PBE0": 4.7, "HISS": 4.6, "HSE06, relaxed": 4.9}, "range_in_decades": 0.9, "H's_rate_over_D's": 3.0}, "400 °C": {"prefactor_THz": 42.0, "log10_of_the_rate_per_second": {"r²SCAN": 5.9, "HSE06": 6.5, "DD-PBE0": 6.5, "HISS": 6.4, "HSE06, relaxed": 6.6}, "range_in_decades": 0.7, "H's_rate_over_D's": 2.4}}}, {"hop": "the proton moves to another O", "saddles_on_the_way": 4, "H_moves_Å": [2.59], "film's_change": {"furthest_move": "Ga by 1.04 Å", "move_over_0.5_Å": "1 Ga, 1 O and 1 In", "bonds_broken": "1 In–O and 4 Ga–O", "bonds_made": "4 Ga–O"}, "saddle": {"its_unstable_mode_moves_most": "H", "hydrogen": [{"nearest_O_Å": 1.204, "next_O_Å": 1.28, "between_those_O_Å": 2.49, "nearest_O's_metals": "Ga at 1.81 Å (4 O), Ga at 2.10 Å (5 O), In at 2.24 Å (6 O)", "Bader_charge_e": 0.62}], "atoms_within_3.5_Å_of_the_moving_H_xyz": "H 0.00 0.00 0.00; O 0.46 0.72 -0.84; O -0.57 -0.77 0.85; O -0.10 -1.45 -1.87; Ga 0.56 2.33 -0.01; O 2.13 -1.01 0.70; In -1.83 -1.78 -0.48; In 2.03 -0.74 -1.49; In -1.29 0.48 2.37; Ga -0.39 0.26 -2.71; O -0.57 2.25 1.49; Ga 0.73 -1.72 2.09; O -3.08 0.10 -0.47; O 0.96 -0.02 2.99; O 2.06 2.20 1.21; O -1.54 1.66 -2.55", "imaginary_wavenumber_cm⁻¹": 904}, "end": {"hydrogen_is": "a hydroxyl", "hydrogen": [{"nearest_O_Å": 1.024, "next_O_Å": 1.54, "between_those_O_Å": 2.55, "nearest_O's_metals": "Ga at 1.89 Å (5 O), In at 2.18 Å (5 O)", "Bader_charge_e": 0.62}]}, "end_over_the_start_eV": {"r²SCAN": 0.69, "HSE06": 0.61, "DD-PBE0": 0.62, "HISS": 0.6, "HSE06, relaxed": 0.61}, "barrier_eV": {"r²SCAN": 1.03, "HSE06": 1.07, "DD-PBE0": 1.11, "HISS": 1.25, "HSE06, relaxed": 1.07}, "barrier's_range_across_methods": {"eV": 0.22, "percent_of_their_mean": 20}, "zero-point_change_eV": -0.14, "other_saddles_that_slow_it": [{"over_r²SCAN's_highest_eV": {"r²SCAN": -0.04, "HSE06": -0.1, "DD-PBE0": -0.12, "HISS": -0.24}, "imaginary_wavenumber_cm⁻¹": 137, "zero-point_change_eV": -0.04, "prefactor_THz": {"100 °C": 42.0, "250 °C": 38.0, "400 °C": 37.0}}], "rates": {"100 °C": {"prefactor_THz": 580.0, "log10_of_the_rate_per_second": {"r²SCAN": 0.2, "HSE06": 0.0, "DD-PBE0": -0.4, "HISS": -2.1, "HSE06, relaxed": 0.1}, "range_in_decades": 2.3, "H's_rate_over_D's": 1.6}, "250 °C": {"prefactor_THz": 200.0, "log10_of_the_rate_per_second": {"r²SCAN": 3.9, "HSE06": 3.7, "DD-PBE0": 3.5, "HISS": 2.3, "HSE06, relaxed": 3.8}, "range_in_decades": 1.6, "H's_rate_over_D's": 1.6}, "400 °C": {"prefactor_THz": 120.0, "log10_of_the_rate_per_second": {"r²SCAN": 6.0, "HSE06": 5.8, "DD-PBE0": 5.6, "HISS": 4.7, "HSE06, relaxed": 5.9}, "range_in_decades": 1.3, "H's_rate_over_D's": 1.5}}, "notes": ["Its rates, and H's over D's (in r²SCAN), count the other saddle given too, while the barrier and the prefactor beside them are those of r²SCAN's highest alone. A height over it is from single points at both saddles, as the search left them, with spin tested only at a narrow gap. Relaxed HSE06 takes HSE06's."]}]}, {"charge": "−1", "start": {"hydrogen_is": "H on metal", "hydrogen": [{"nearest_O_Å": 2.406, "its_metals": "Ga at 1.69 Å (4 O), In at 1.91 Å (5 O)", "Bader_charge_e": -0.47}]}, "search": "22 relaxations at neighbouring places, 21 NEBs and 21 saddles", "ionising": "It can give electrons to the conduction band, as it becomes a hydroxyl. In r²SCAN the lowest such way found has its top 1.63 eV over the start. That is only an upper bound, and has no rate, since the band lies well over its true edge at this k-point.", "hops": [{"hop": "H moves among the metals", "saddles_on_the_way": 1, "H_moves_Å": [3.41], "film's_change": {"furthest_move": "O by 1.17 Å", "move_over_0.5_Å": "6 O", "bonds_broken": "1 In–O and 2 Ga–O", "bonds_made": "2 In–O and 3 Ga–O"}, "saddle": {"its_unstable_mode_moves_most": "H", "hydrogen": [{"nearest_O_Å": 2.198, "its_metals": "Ga at 1.67 Å (4 O), Ga at 1.86 Å (4 O)", "Bader_charge_e": -0.47}], "atoms_within_3.5_Å_of_the_moving_H_xyz": "H 0.00 0.00 0.00; Ga 1.41 0.74 -0.50; Ga 0.12 -0.32 1.83; O -0.15 1.22 -1.82; O 1.90 -0.13 1.15; Ga -1.14 -0.46 -2.15; O -1.69 0.31 1.80; O -0.28 -2.07 1.36; O -0.70 -2.19 -1.56; O -2.60 0.48 -1.07; Ga -1.50 2.25 -1.04; Ga 0.79 -2.88 0.12; O 1.87 2.50 -0.13; O 2.45 0.48 -2.05; O -1.92 2.71 0.68; O 2.06 -2.46 -1.16; O 0.29 1.95 2.84", "imaginary_wavenumber_cm⁻¹": 88}, "end": {"hydrogen_is": "H on metal", "hydrogen": [{"nearest_O_Å": 2.269, "its_metals": "Ga at 1.70 Å (4 O), Ga at 1.81 Å (4 O)", "Bader_charge_e": -0.49}]}, "end_over_the_start_eV": {"r²SCAN": 0.96, "HSE06": 0.92, "DD-PBE0": 0.93, "HISS": 1.01, "HSE06, relaxed": 0.9}, "barrier_eV": {"r²SCAN": 1.2, "HSE06": 1.23, "DD-PBE0": 1.28, "HISS": 1.45, "HSE06, relaxed": 1.23}, "barrier's_range_across_methods": {"eV": 0.25, "percent_of_their_mean": 20}, "zero-point_change_eV": -0.04, "rates": {"100 °C": {"prefactor_THz": 53.0, "log10_of_the_rate_per_second": {"r²SCAN": -2.5, "HSE06": -2.9, "DD-PBE0": -3.5, "HISS": -5.9, "HSE06, relaxed": -2.8}, "range_in_decades": 3.4, "H's_rate_over_D's": 1.0}, "250 °C": {"prefactor_THz": 47.0, "log10_of_the_rate_per_second": {"r²SCAN": 2.1, "HSE06": 1.8, "DD-PBE0": 1.4, "HISS": -0.3, "HSE06, relaxed": 1.9}, "range_in_decades": 2.4, "H's_rate_over_D's": 1.0}, "400 °C": {"prefactor_THz": 44.0, "log10_of_the_rate_per_second": {"r²SCAN": 4.7, "HSE06": 4.4, "DD-PBE0": 4.1, "HISS": 2.8, "HSE06, relaxed": 4.5}, "range_in_decades": 1.9, "H's_rate_over_D's": 1.0}}}, {"hop": "from H on metal to a hydroxyl", "saddles_on_the_way": 2, "H_moves_Å": [2.17], "film's_change": {"furthest_move": "Ga by 0.66 Å", "move_over_0.5_Å": "1 Ga", "bonds_broken": "1 In–O and 1 Ga–O"}, "saddle": {"its_unstable_mode_moves_most": "H", "hydrogen": [{"nearest_O_Å": 1.221, "next_O_Å": 2.63, "between_those_O_Å": 3.11, "nearest_O's_metals": "Ga at 1.89 Å (4 O), Ga at 1.91 Å (4 O), In at 2.58 Å (6 O)", "Bader_charge_e": 0.17}], "atoms_within_3.5_Å_of_the_moving_H_xyz": "H 0.00 0.00 0.00; O 0.48 1.12 -0.08; Ga -0.66 -1.33 -0.83; Ga -1.25 1.84 0.25; Ga 2.13 0.85 0.80; O 0.73 -1.05 -2.29; O -2.66 0.66 0.27; In 1.76 0.91 -2.31; O -2.01 -0.96 -2.13; O -1.17 0.07 2.88; O 2.16 -0.30 2.23; O -0.09 -3.10 -0.48; O 3.07 0.37 -0.71; Ga 0.53 -0.69 3.08; O 0.15 -2.35 2.36; O -1.03 2.53 1.91", "imaginary_wavenumber_cm⁻¹": 954}, "end": {"hydrogen_is": "a hydroxyl", "hydrogen": [{"nearest_O_Å": 0.969, "next_O_Å": 2.2, "between_those_O_Å": 3.0, "nearest_O's_metals": "Ga at 1.91 Å (4 O), Ga at 2.05 Å (5 O), In at 2.51 Å (6 O)", "Bader_charge_e": 0.56}], "trapped_electrons": {"of_the_highest_filled_level": "Ga with 3 O has 21% (and gains 0.67 e), In with 4 O has 15% (and gains 0.46 e)", "closest_of_those_metals": "Ga–In at 2.71 Å, against 3.60 in the perfect film"}}, "end_over_the_start_eV": {"r²SCAN": 0.93, "HSE06": 0.83, "DD-PBE0": 0.86, "HISS": 0.97, "HSE06, relaxed": 0.83}, "barrier_eV": {"r²SCAN": 1.77, "HSE06": 1.8, "DD-PBE0": 1.83, "HISS": 1.95, "HSE06, relaxed": 1.79}, "barrier's_range_across_methods": {"eV": 0.18, "percent_of_their_mean": 10}, "zero-point_change_eV": -0.06, "other_saddles_that_slow_it": [{"over_r²SCAN's_highest_eV": {"r²SCAN": -0.01, "HSE06": -0.08, "DD-PBE0": -0.07, "HISS": 0.0}, "imaginary_wavenumber_cm⁻¹": 227, "zero-point_change_eV": 0.04, "prefactor_THz": {"100 °C": 37.0, "250 °C": 80.0, "400 °C": 120.0}}], "rates": {"100 °C": {"prefactor_THz": 190.0, "log10_of_the_rate_per_second": {"HSE06": -10.1, "DD-PBE0": -10.7, "HISS": -12.9, "HSE06, relaxed": -10.0}, "range_in_decades": 2.8, "H's_rate_over_D's": 0.8}, "250 °C": {"prefactor_THz": 130.0, "log10_of_the_rate_per_second": {"HSE06": -3.3, "DD-PBE0": -3.7, "HISS": -5.1, "HSE06, relaxed": -3.2}, "range_in_decades": 1.9, "H's_rate_over_D's": 1.0}, "400 °C": {"prefactor_THz": 110.0, "log10_of_the_rate_per_second": {"HSE06": 0.5, "DD-PBE0": 0.2, "HISS": -0.8, "HSE06, relaxed": 0.6}, "range_in_decades": 1.4, "H's_rate_over_D's": 1.2}}, "notes": ["At the saddle, in r²SCAN, the highest filled level lies over the conduction edge or within 0.3 eV of it, so in a larger cell the band may take its electrons.", "Its rates, and H's over D's (in r²SCAN), count the other saddle given too, while the barrier and the prefactor beside them are those of r²SCAN's highest alone. A height over it is from single points at both saddles, as the search left them, with spin tested only at a narrow gap. Relaxed HSE06 takes HSE06's."]}]}], "note_on_the_runs": "A run of rough relaxations has up to four, with the time of all and the steps of the longest.", "run_times": ["rough r²SCAN relaxations of a search, in our DFT code, 10 runs (181 atoms): 212 to 1,844 s each on 4 vCPUs (AMD EPYC, Intel Xeon).", "rough r²SCAN bands, with their saddles and descents, in our DFT code, 20 runs (181 atoms): 331 to 3,630 s each on 8 vCPUs (AMD EPYC, Intel Xeon).", "rough r²SCAN bands, with their saddles and descents, in our DFT code, 33 runs (181 atoms): 299 to 17,556 s each on 4 vCPUs (AMD EPYC, Intel Xeon).", "r²SCAN saddle search and single point, in our DFT code, 6 runs (181 atoms): 284 to 1,293 s each on 8 vCPUs (AMD EPYC, Intel Xeon).", "single points in HSE06, DD-PBE0, HISS, with the search for lower states, in our DFT code, 10 runs (181 atoms): 40 to 137 s each on one H100.", "HSE06 saddle search and single point, in our DFT code, 5 runs (181 atoms): 33 to 46 s each on one H100.", "r²SCAN relaxation and single point, in our DFT code, 5 runs (181 atoms): 175 to 928 s each on 8 vCPUs (AMD EPYC, Intel Xeon).", "HSE06 relaxation and single point, in our DFT code, 5 runs (181 atoms): 23 to 38 s each on one H100.", "the whole cell's rough r²SCAN force constants, by finite differences, in our DFT code, 9 runs (181 atoms): 198 to 249 s each on one H100.", "single points in r²SCAN, HSE06, DD-PBE0, HISS, with the search for lower states, in our DFT code, 6 runs (181 atoms): 41 to 120 s each on one H100."]}